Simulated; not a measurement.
{"formula": "NaSb5O8", "space_group": "P-1", "property": "band gap under pressure", "method": {"name": "r²SCAN, from cells of slightly less and more volume with the shape and atoms relaxed, at 0 K", "program": "dft", "known_error": "In our tests of r²SCAN on nine mostly stiff crystals without moments, the gap's dE/d ln V was on average 1.0 eV from the measured one and its dE/dP 7 meV per GPa, though a soft crystal's error per GPa can be many times that."}, "notes": ["The slopes leave out spin–orbit coupling, which can change them.", "The remaining notes are on the crystal's structure and ground state.", "The gap in r²SCAN is typically 20 to 30% too narrow, by our tests."], "caution": "Some of these results are doubtful; see the notes after them.", "structure": {"cell": {"a": 7.274, "b": 7.371, "c": 9.759, "alpha": 74.65, "beta": 73.89, "gamma": 86.58}, "sites": [["Na", "2i", 0.2447, 0.4378, 0.4645], ["Sb", "2i", 0.0369, 0.3949, 0.1645], ["Sb", "2i", 0.0366, 0.8184, 0.2261], ["Sb", "2i", 0.2425, 0.9401, 0.474], ["Sb", "2i", 0.3998, 0.2394, 0.8259], ["Sb", "2i", 0.4784, 0.6949, 0.8401], ["O", "2i", 0.0055, 0.8888, 0.4214], ["O", "2i", 0.041, 0.5485, 0.3167], ["O", "2i", 0.0529, 0.3618, 0.9383], ["O", "2i", 0.2525, 0.1912, 0.6986], ["O", "2i", 0.3091, 0.1898, 0.3365], ["O", "2i", 0.3217, 0.4537, 0.0749], ["O", "2i", 0.3541, 0.7986, 0.3143], ["O", "2i", 0.4387, 0.5142, 0.7337]], "relaxed_in": "r²SCAN", "starting_structure": "a measured one from the Crystallography Open Database"}, "values": {"gap_slope_with_pressure_meV_per_GPa": -5.0, "gap_slope_with_log_volume_eV": 0.1, "least_direct_gap_slope_with_log_volume_eV": 0.11, "hydrostatic_bulk_modulus_GPa": 19.4}, "ground_state": {"method": "r²SCAN", "program": "dft", "energy_above_hull_meV_per_atom": 0, "band_gap_eV": 3.05, "band_gap_with_spin_orbit_eV": 3.04, "magnetic_order": "none"}, "notes_on_the_results": {"notes": ["With 2% less and more volume (steps of 0.02 in ln V), and the shape and atoms relaxed, the pressure changes by +0.42 and −0.36 GPa, which is a bulk modulus of 19.4 GPa. Each 1% of volume changes a by 0.40%, b by 0.23% and c by 0.22%, and the angles too.", "The r²SCAN gap changes by −1 meV when squeezed and by +3 meV when stretched, so dE/d ln V is 0.10 eV and dE/dP is −5.0 meV per GPa. The two sides differ, so that slope is rough.", "The least direct gap changes by −1 meV when squeezed and by +4 meV when stretched, so its dE/d ln V is 0.11 eV and its dE/dP is −5.7 meV per GPa. The two sides differ, so that slope is rough.", "A slope of under 1 eV in the volume is within the method's error, so even its sign is unsure."]}, "run_times": {"this_property": ["r²SCAN relaxation in a fixed cell, 11 runs (28 atoms, 100 k-points): from 44 s (4 steps) to 1.8 min (7 steps) on 16 vCPUs (AMD EPYC), summing to 14 min.", "r²SCAN single point with band energies, 3 runs (28 atoms, 24 k-points, bands at 52 k-points): 16 to 26 s each on 16 vCPUs (AMD EPYC), summing to 61 s.", "Together these used 4.0 vCPU-hours."]}}